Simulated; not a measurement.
{"formula": "Y2Ti4Ga3C3", "space_group": "C2/c", "property": "Bader charges", "method": {"name": "r²SCAN, with Bader's analysis of the density", "program": "our DFT code", "known_error": "In our tests on over 100 crystals, our DFT code's and VASP's mean charges of an element differed by 0.01 e in the median, and by about 0.3 e at most, in perchlorates, where our DFT code's match a calculation with all the electrons."}, "notes": ["A Bader charge is not an oxidation state: in a salt it's usually smaller, and in an alloy it also counts how the atoms share the space.", "Our own script averages the atoms' charges, and gives any maximum of the density on a bond between two like atoms of a non-metal or metalloid to those atoms.", "Electrons between the atoms, as in an electride, count as an atom's unless the density has a maximum there."], "structure": {"cell": {"a": 9.577, "b": 5.539, "c": 14.081, "beta": 103.35}, "sites": [["Y", "8f", 0.0419, 0.0816, 0.8834], ["Ti", "8f", 0.1095, 0.4084, 0.0786], ["Ti", "8f", 0.2277, 0.4201, 0.4214], ["Ga", "4e", 0, 0.4301, 0.25], ["Ga", "8f", 0.2434, 0.1586, 0.2505], ["C", "4c", 0.25, 0.25, 0], ["C", "8f", 0.0881, 0.2643, 0.5001]], "relaxed_in": "r²SCAN", "starting_structure": "a calculated one from the Open Quantum Materials Database"}, "values": {"mean_charges_e": {"Y": 1.68, "Ti": 1.51, "Ga": -1.08, "C": -2.05}, "mean_basin_volumes_Å3": {"Y": 14.9, "Ti": 9.9, "Ga": 22.9, "C": 14.5}}, "ground_state": {"method": "r²SCAN", "program": "our DFT code", "energy_above_hull_meV_per_atom": 58, "magnetic_order": "none"}, "run_times": {"this_property": ["Our DFT code, r²SCAN single point with Bader charges (24 atoms, 243 k-points): 41 s on 16 vCPUs (Intel Xeon)."]}}